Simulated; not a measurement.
{"fragment": "Rh(hfac)(CO)2", "formula": "RhC7HO4F6", "covered_by": "O*, 10 in the cell, or 5.6 a nm²", "abbreviations": {"hfac": "hexafluoroacetylacetonate, C5HO2F6"}, "face": "Rh(211)", "about": "Part of a network of reactions for the thermal atomic layer deposition of Rh on itself. The slab was cut from the crystal at rev-vdW-DF2's lattice (a = 3.811 Å), and is 8.4 Å thick, with its lowest 50% of atoms held. It has (111) terraces three atoms wide, between (100) steps. In rev-vdW-DF2's tests of this slab with Cl, CO and an adatom, a finer k-mesh than the energies' moved an energy of adsorption by up to 0.02 eV (1.3%), a wider cell (where the site was the same) by 0.006 eV (0.4%), and more held layers by 0.03 eV (1.7%), where the percentages are of those energies' mean size. The clean slab has no moment in rev-vdW-DF2, but r²SCAN+rVV10 has a magnetic state that is 2 meV an atom lower, which isn't used.", "method": "Plane-wave PAW DFT in our DFT code. rev-vdW-DF2 made the structures and vibrations, from starts that learned potentials proposed, and r²SCAN+rVV10, optB88-vdW and RPBE are single points on those structures. optB88-vdW is close kin to rev-vdW-DF2, so their agreement shows little. RPBE has no dispersion, so it binds large fragments too weakly, to the slab and to each other. A star marks what is adsorbed. Energies are electronic, with no zero-point energy unless they say so. PET-MAD ran with D3 dispersion. The slab is Rh120, with its lowest 60 atoms held, in a cell of 1.78 nm² by 27.5 Å, with a dipole correction. Its k-mesh is 2×2 shifted for structures and 2×2 shifted for energies, which are extrapolated from a Gaussian smearing of 0.2 eV. Each energy had a search for lower electronic states. rev-vdW-DF2's also tested for a magnet, and the other methods have spin only where it found one. In a bond or a structure the slab's atoms are marked (s) and the layer's (l), and z is from the slab's highest atom under the layer alone. Atoms count as bonded within 1.22 times the sum of their covalent radii plus 0.1 Å, and hollows of different stacking aren't told apart. Wavenumbers are with the slab held still, so by the reduced mass the stretch of a bond to one of its atoms is too low, by up to about half where that atom is much the lighter. The layer is held still too, so the stretch of a heavy atom's bond to one of its light atoms can be several times too low. The layer's copies are spectators, and whatever the equation names is added to them. Every structure has that same count, which stay whole on the slab but are arranged anew, and its energy is taken against the layer alone, as its own search arranged it, which needn't be the lowest way. What is added can squeeze the spectators into the rest of a small cell, which can cost more than on a wide face at this coverage. Only a metal atom that is added, bare or in a complex, may bond to spectators, and not if one of its ligands is their like. Any other bond to one counts as another species, and so as another step. Whether such a layer would form, or last at a process's temperature, isn't tested here.", "the_layer_alone_in_rev-vdW-DF2": {"copies_by_their_bonds": {"O to 3 Rh": 10}}, "known_errors": ["Against 9 binding energies of H, O and small molecules on Ru, Rh and Ir, derived from measurements, the mean absolute error was 0.33 eV (29% of the mean size) in rev-vdW-DF2, 0.49 (43%) in r²SCAN+rVV10, 0.33 (29%) in optB88-vdW and 0.29 (25%) in RPBE. In rev-vdW-DF2, all of them were too strong. RPBE's error is mostly that of NH₃ and two alkanes, which it binds too weakly or not at all. In rev-vdW-DF2, 7 differences between them of over 0.2 eV (0.61 on average) were 25% off, and 100% had the right sign. So rev-vdW-DF2 missed our pass mark (0.2 eV and 25%, with differences under 50% off and 85% right in sign). Trends between faces are barely tested. No measured case had a halogen, a precursor or a large ligand, or was on Mo or a compound.", "In all 26 whole reactions that were checked against tabulated enthalpies (of metal halides, carbonyls and RuO₄), all four methods put the way from the gaseous precursor to the film too far uphill, by a mean 1.6 to 1.9 eV a molecule (47% to 57% of the mean size). Their spread doesn't show this error, and how it's shared among the steps is unknown.", "That check is of clean faces. Among spectators only two values were checked, water's binding among O on Ru and CO's barrier to burning among O on Rh (with 0.44 of a layer, against the measured 0.5), and the mean absolute error was 0.18 eV (20% of the mean size) in rev-vdW-DF2, 0.33 (37%) in r²SCAN+rVV10, 0.18 (21%) in optB88-vdW and 0.27 (30%) in RPBE. These are too few for a pass.", "A lower arrangement may exist. A fragment that is no step's reactant has seldom had such a start.", "Of 161 random states and tops on covered faces, a search twice as long from another seed found one lower by over 0.1 eV for 29 (18%), by 1.12 eV at most, and only a higher one for 25. It found one for 1 of the 2 that had none.", "In 14 random cases with no spin in the narrower cells, VASP's r²SCAN+rVV10 gave the saddles' heights over their two ends within 0.008 eV of this program's on average (1.0% of their mean size), and 0.04 eV at worst."], "search": "The learned potential PET-MAD relaxed 56 starts, and then 32 changes to the lowest. The starts brought the free molecule down onto the layer or into a hole in it, or took its poses from the clean face, so a lower form may lie behind a barrier. Some were set aside, as it broke up (1 start). Another learned potential relaxed the lowest again. DFT relaxed 5 of the proposed structures.", "reaction": "Rh(hfac)(CO)2(g) → Rh(hfac)(CO)2*", "its_energy_eV": {"covered": {"rev-vdW-DF2": -2.13, "r²SCAN+rVV10": -2.75, "optB88-vdW": -2.19, "RPBE": 0.28, "range": "3.03 eV, 165% of their mean size (0.62 eV without RPBE)", "signs": "differ, but only by RPBE's"}, "clean": {"rev-vdW-DF2": -4.04, "r²SCAN+rVV10": -4.8, "optB88-vdW": -4.08, "RPBE": -1.51}}, "rise_from_the_clean_face_eV": {"rev-vdW-DF2": 1.91, "r²SCAN+rVV10": 2.05, "optB88-vdW": 1.89, "RPBE": 1.79, "range": "0.26 eV, 14% of their mean size (0.16 eV without RPBE)", "signs": "agree"}, "entrance": "PET-MAD pressed the molecule through the layer onto the slab and lifted it off in several ways, and DFT relaxed only the highest point of the lowest one or two, with the height of its centre held and springs that keep its bonds from stretching far, which can raise it. A point whose layer then moved by over 0.8 Å is passed over, so the easiest way in may be lower. It lay 2.9 Å from the slab, and at -0.44 eV against the free molecule in rev-vdW-DF2. So no clear barrier over the gas was seen, but the potential may hide one further in.", "in_rev-vdW-DF2": {"bonded": "Rh to 5 Rh; C to 1 Rh; C to 2 Rh", "bonded_on_the_clean_face": "Rh to 5 Rh; C to 1 Rh (×4); O to 1 Rh", "bonds_to_the_slab_Å": {"Rh1–Rh(s)": [2.63, 2.68, 2.74, 2.83, 2.83], "C2–Rh(s)": [1.97], "C4–Rh(s)": [2.09, 2.13]}, "own_bonds_Å": {"Rh1–C2": 2.06, "C2–O3": 1.17, "Rh1–C4": 2.04, "C4–O5": 1.19, "Rh1–O6": 2.14, "O6–C7": 1.27, "C7–C8": 1.39, "C8–C10": 1.4, "Rh1–O11": 2.12, "C10–O11": 1.26, "C10–C12": 1.55, "C12–F13": 1.35, "C12–F14": 1.35, "C12–F15": 1.35, "C7–C16": 1.55, "C16–F17": 1.36, "C16–F18": 1.35, "C16–F19": 1.35}, "bader_charge_e": -0.52, "bader_charges_e": {"Rh1": 0.58, "C2": 0.88, "O3": -1.07, "C4": 0.73, "O5": -1.06, "O6": -1.07, "C7": 0.79, "C8": -0.01, "C10": 0.84, "O11": -1.04, "C12": 1.78, "F13": -0.61, "F14": -0.61, "F15": -0.63, "C16": 1.77, "F17": -0.64, "F18": -0.62, "F19": -0.62}, "work_function_eV": {"the_layer_alone": 5.63, "with_it": 5.88}, "wavenumbers_cm-1": "14 18 24 32 40 69 75 80 89 113 120 127 145 154 162 186 222 228 243 254 262 310 333 342 354 367 374 396 431 450 464 482 491 508 560 571 653 701 717 743 792 811 927 1060 1080 1105 1124 1130 1148 1202 1265 1438 1518 1581 1689 1828 3162", "to_the_nearest_spectators_Å": ["O5–O(l) 2.93", "C2–O(l) 3.05", "F19–O(l) 3.18"], "structure_Å": "Rh1 0.00 0.00 0.85; C2 1.90 0.69 1.25; O3 2.44 0.87 2.28; C4 -0.65 1.93 0.65; O5 -0.43 2.85 1.37; O6 0.73 -1.88 1.56; C7 0.77 -2.24 2.78; C8 0.28 -1.58 3.90; H9 0.39 -2.05 4.87; C10 -0.39 -0.34 3.84; O11 -0.62 0.39 2.84; C12 -0.95 0.26 5.15; F13 -0.38 1.46 5.38; F14 -2.28 0.44 5.04; F15 -0.73 -0.53 6.22; C16 1.47 -3.60 2.98; F17 0.90 -4.54 2.18; F18 1.38 -4.05 4.25; F19 2.77 -3.51 2.66; Rh(s) 0.21 -1.05 -1.56; Rh(s) -0.29 1.66 -1.43; Rh(s) 2.14 0.73 -0.70; Rh(s) -1.97 -1.57 -0.07; Rh(s) -2.47 1.11 0.03; O(l) -1.77 5.15 0.16; O(l) 3.86 -1.58 0.70; O(l) 3.65 -5.76 0.59"}, "notes": ["Rh(hfac)(CO)2* is bound differently on the clean face (Rh to 5 Rh; C to 1 Rh (×4); O to 1 Rh), so the two faces' values are of unlike states."], "run_times": ["a search for a fragment's layers with the learned potential PET-MAD (160 atoms): 5,590 s on 16 vCPUs (Intel Xeon).", "anneals by molecular dynamics, and relaxations with a learned potential, and not DFT (130 atoms): 33 s on one shared H100.", "relaxations with a learned potential, and not DFT, 2 runs (130 to 149 atoms): 1 to 4 s each on one shared H100.", "rev-vdW-DF2 relaxation of a slab in our DFT code, 9 runs (130 to 149 atoms): 107 to 2,609 s each on 16 vCPUs (AMD EPYC, Intel Xeon).", "rev-vdW-DF2 single point on a slab in our DFT code, with a search for lower electronic states, 8 runs (130 to 149 atoms): 101 to 1,355 s each on 16 vCPUs (AMD EPYC, Intel Xeon).", "a search for a fragment's poses with the learned potential PET-MAD (139 atoms): 3,197 s on 16 vCPUs (Intel Xeon).", "a search for a fragment's poses among spectators with the learned potential PET-MAD (149 atoms): 2,666 s on 16 vCPUs (Intel Xeon).", "r²SCAN+rVV10 single point on a slab in our DFT code, with a search for lower electronic states, 4 runs (130 to 149 atoms): 322 to 1,541 s each on 16 vCPUs (AMD EPYC, Intel Xeon).", "optB88-vdW single point on a slab in our DFT code, with a search for lower electronic states, 4 runs (130 to 149 atoms): 100 to 250 s each on 16 vCPUs (AMD EPYC, Intel Xeon).", "RPBE single point on a slab in our DFT code, with a search for lower electronic states, 4 runs (130 to 149 atoms): 75 to 126 s each on 16 vCPUs (AMD EPYC, Intel Xeon).", "rev-vdW-DF2 force constants of an adsorbate by finite differences in our DFT code, 4 runs (149 atoms): 1,294 to 2,242 s each on 16 vCPUs (AMD EPYC, Intel Xeon).", "rev-vdW-DF2 relaxation with a molecule's height held in our DFT code, with the learned potential PET-MAD choosing the steps, 2 runs (149 atoms): 748 to 1,517 s each on 16 vCPUs (AMD EPYC)."]}